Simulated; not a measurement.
{"film": "amorphous SiOCN with 11% H", "guest": "Li", "method": "Plane-wave PAW DFT in our DFT code, at Γ, in fixed periodic cells with one added atom of the guest. Many starts were proposed by a learned potential, and r²SCAN found every structure here, with a cutoff of 330 eV, coarse grids and a held total spin. Energies are single points at those structures, with a free spin and the program's search for lower electronic states, in r²SCAN, r²SCAN+rVV10 and PBEsol at 570 eV, and in HSE06 and DD-PBE0 at 510 eV. (The cutoffs are smooth, and the program's warnings quote their upper ends, 10% higher.) Another method may prefer another site, spin or path than r²SCAN's. DD-PBE0 is PBE0 with 1/ε∞ of exact exchange, here 0.36. A full shell with a wide gap was tested for a magnetic state only in r²SCAN. There is no spin–orbit coupling, and no thermal or zero-point term. A cell's highest filled and lowest empty Kohn–Sham levels are given where they lie at the guest, shifted for its images, which can put them outside the gap.", "cells": "The film is modelled by 5 periodic cells, with no surface, which were chosen from 12 for a low energy and a wide gap. Each was built from chosen groups, with no dangling bond, by Wooten, Winer and Weaire's bond switching on our own rough springs, at a chosen 2.25 g/cm³, so its chemistry is assumed, and a deposited film has more defects. The learned potential PET-MAD-S 1.6 then relaxed each, with or without a brief anneal, and kept whichever of 40 or more local disturbances lowered it, and r²SCAN+rVV10 relaxed it to zero stress. This record uses 3 of them.", "check_against_measurements": "We found no measured energy of solution or charge level to check these against. Ten ions' bonds in silica, two silicate glasses and As₂Se₃ were a mean of 3.7% from those in X-ray absorption, and mostly too long, which missed our mark of 3%. The measured ions have compensating charges nearby, which these lack, and six are in a glass of another composition.", "known_errors": "Cells scatter by a median 0.14 eV, and in 10 trials another seed's first search moved the stablest energy by a mean of 0.15 eV (each about 6% of a typical one), and at worst by 0.65 eV. In cells four times as large, 9 energies at charge +1 moved by a mean of 0.02 eV (about 1%), 16 at +2 by 0.10 eV (2%), and 10 at higher charges by 0.25 eV (5%), and at worst by 0.53 eV. About a tenth of charged sites have a potential that is centred away from the guest, and can be further off. VASP's r²SCAN, at the same structures, differed from 21 energies of solution by a mean of 0.04 eV (1.5%). A search twice as hard found a site over 0.1 eV lower for 16 of 81 charges, and ended that much higher for 3. Real films have rarer and deeper sites, and other defects, than a few small cells do, and their density may differ.", "film_alone": {"atoms_in_a_cell": {"Si": 40, "O": 40, "N": 18, "C": 10, "H": 14}, "density_g_per_cm3": 2.35, "r²SCAN_permittivity_at_Γ_as_a_median_of_three_cells": {"static": 4.79, "optical": 2.75}, "gap_at_Γ_eV": {"r²SCAN": 4.75, "r²SCAN+rVV10": 4.66, "PBEsol": 4.15, "HSE06": 5.63, "DD-PBE0": 7.36}}, "definitions": "An energy of solution is that of moving one atom from its own crystal (bcc Li, relaxed in each semilocal method on a dense mesh), or from the vacuum, to the lowest site found in a cell. Any electrons go to or from the middle of that method's gap. A real contact sets another Fermi level, and each eV higher adds the charge × 1 eV, so a negative energy needn't mean that the metal dissolves. A charge is the whole cell's, and needn't be the guest's oxidation state. Its images are corrected by Kumagai and Oba's scheme. Charges from 0 to +1 were tried. A learned potential relaxed over 100 starts in a cell, in its voids and its bonds, and at each charge r²SCAN relaxed the lowest few and some others. The guest replaces no atom, so a slow reaction with the film could end lower. A charge has values only if r²SCAN leaves no loose electron, hole or spin in the film in at least half of the cells, though the film's own bonds may take up or give a pair of electrons. A level under 0 or over the gap lies in a band. Two of the film's atoms count as bonded up to 0.33 Å over their covalent radii's sum, unless both are Si, Ge, B or P and they share two or more N, O or C neighbours. A bond is listed as broken or made only if their distance also changes by over 0.5 Å, and a metal's contacts with metals, Si or Ge aren't listed.", "stablest_charge_at_mid-gap": {"r²SCAN": "+1", "r²SCAN+rVV10": "+1", "PBEsol": "+1", "HSE06": "+1", "DD-PBE0": "+1"}, "its_mean_energy_of_solution_eV": {"from_its_crystal": {"r²SCAN": -1.3, "r²SCAN+rVV10": -1.39, "PBEsol": -1.29}, "from_the_free_atom": {"r²SCAN": -2.88, "r²SCAN+rVV10": -3.01, "PBEsol": -2.97, "HSE06": -2.99, "DD-PBE0": -3.1}}, "references'_moments_μB": {"the_free_atom": 1.0}, "mean_charge_levels_over_the_valence_edge_eV": {"r²SCAN": {"+1/0": 3.6}, "r²SCAN+rVV10": {"+1/0": 3.59}, "PBEsol": {"+1/0": 3.42}, "HSE06": {"+1/0": 4.38}, "DD-PBE0": {"+1/0": 5.44}}, "methods_agree_on": {"the_stablest_charge": true, "the_sign_from_its_crystal": true, "the_sign_from_the_free_atom": true}, "by_charge": {"0": {"mean_from_its_crystal_eV": {"r²SCAN": -0.07, "r²SCAN+rVV10": -0.13, "PBEsol": 0.05}, "mean_from_the_free_atom_eV": {"r²SCAN": -1.65, "r²SCAN+rVV10": -1.75, "PBEsol": -1.62, "HSE06": -1.43, "DD-PBE0": -1.34}, "r²SCAN_lowest_sites": {"cell 1": {"from_its_crystal_eV": 0.22, "film's_bonds_changed": {"broken": {"Si–N": 1}}, "neighbours_Å": "N 1.94, O 2.06, N 2.17", "guest's_Bader_charge_e": 0.91, "cell's_moment_μB": 1.0, "guest's_Hirshfeld_moment_μB": 0.01, "highest_filled_level": {"over_the_film's_valence_edge_eV": 1.09, "share_on_the_guest": 0.01}, "lowest_empty_level": {"over_the_film's_valence_edge_eV": 3.69, "share_on_the_guest": 0.01}, "atoms_within_3.6_Å_of_the_guest_xyz": "N 0.30 0.67 -1.80; O -1.88 0.28 0.79; N 0.74 -1.96 0.56; H 0.05 -2.00 1.31; O -1.20 -1.93 -1.43; Si 0.12 -2.76 -0.90; Si -1.06 1.44 -2.41; Si 1.78 0.51 -2.56; Si -2.83 1.40 -0.04; Si 2.32 -1.92 1.30; O 2.98 0.17 -1.52; Si -2.57 -0.46 2.12; O 2.21 -0.82 2.50; O -2.07 0.18 -2.90"}, "cell 2": {"from_its_crystal_eV": -0.42, "film's_bonds_changed": "none", "neighbours_Å": "O 1.99, O 2.03, O 2.22", "guest's_Bader_charge_e": 0.93, "cell's_moment_μB": 1.0, "atoms_within_3.6_Å_of_the_guest_xyz": "O 1.04 -0.79 1.51; O -1.70 0.19 1.10; O -0.91 1.76 -1.01; N 2.56 0.24 -0.94; O 1.60 -2.29 -0.41; Si 1.61 0.37 2.53; Si -1.45 1.22 2.41; Si 1.68 -2.28 1.22; Si -3.15 0.32 0.24; Si 2.48 -1.38 -1.45; Si -1.66 2.78 0.06; O 1.68 2.74 -0.62; N -0.96 2.68 1.62; Si 2.21 1.70 -1.78; Si -0.57 1.97 -2.61; O -3.12 -0.39 -1.21; N 2.60 1.44 1.59; O 0.99 1.67 -2.87; C 0.03 0.78 3.45; O 1.65 -1.38 -2.86"}, "cell 3": {"from_its_crystal_eV": -0.01, "film's_bonds_changed": {"broken": {"Si–O": 1}}, "neighbours_Å": "O 1.71, N 2.07, N 2.34, O 2.52", "guest's_Bader_charge_e": 0.9, "cell's_moment_μB": 1.0, "highest_filled_level": {"over_the_film's_valence_edge_eV": 1.31, "share_on_the_guest": 0.0}, "atoms_within_3.6_Å_of_the_guest_xyz": "O -0.95 -1.42 -0.09; N -0.15 0.71 -1.94; N -1.17 1.32 1.53; H 0.68 1.30 -1.93; O 1.33 1.60 1.42; O 2.04 -1.70 -0.64; O -0.30 -1.19 2.57; Si -1.33 0.05 2.71; Si -1.59 1.79 -1.89; Si 0.05 2.57 1.74; Si -1.16 -2.94 -0.31; Si 0.00 -0.52 -3.22; Si 2.55 0.81 2.15; Si -2.64 2.07 1.02; Si 2.94 -1.82 0.72; N 3.37 -0.17 1.06"}}}, "+1": {"mean_from_its_crystal_eV": {"r²SCAN": -1.3, "r²SCAN+rVV10": -1.39, "PBEsol": -1.29}, "mean_from_the_free_atom_eV": {"r²SCAN": -2.88, "r²SCAN+rVV10": -3.01, "PBEsol": -2.97, "HSE06": -2.99, "DD-PBE0": -3.1}, "r²SCAN_lowest_sites": {"cell 1": {"from_its_crystal_eV": -1.23, "charge_correction_in_that_eV": 0.33, "film's_bonds_changed": "none", "neighbours_Å": "O 2.10, O 2.13, O 2.13, O 2.25", "guest's_Bader_charge_e": 0.93, "cell's_moment_μB": 0, "atoms_within_3.6_Å_of_the_guest_xyz": "O -1.19 -0.11 1.73; O -1.83 -0.91 -0.59; O 0.86 -1.94 -0.15; O 1.76 1.23 -0.66; O -0.58 2.22 -1.28; Si -2.57 -0.61 0.86; Si 0.96 2.19 -1.76; Si 2.52 -1.89 0.04; Si -0.22 -3.17 0.19; Si -0.49 -0.51 3.23; Si -1.90 -1.99 -1.86; O -0.64 -1.71 -2.84; O -1.07 -2.88 1.52; O -1.54 2.97 0.93; N 2.87 -1.21 1.58; O 0.59 -1.73 2.99"}, "cell 2": {"from_its_crystal_eV": -1.27, "charge_correction_in_that_eV": 0.35, "film's_bonds_changed": "none", "neighbours_Å": "O 1.94, O 2.02, O 2.28, O 2.31", "guest's_Bader_charge_e": 0.93, "cell's_moment_μB": 0, "atoms_within_3.6_Å_of_the_guest_xyz": "O -0.11 -1.92 -0.27; O 2.01 0.24 -0.05; O -0.03 -0.31 -2.26; O 0.90 -0.74 1.99; Si 2.13 0.26 1.60; Si -0.26 -1.89 -1.91; O -2.48 -0.39 -1.14; O 1.58 1.75 1.86; Si -0.94 -3.07 0.61; Si 2.94 1.15 -1.07; O -1.34 2.71 1.48; O 2.09 1.24 -2.46; Si 1.34 -2.30 2.23; Si 0.98 0.44 -3.34; O -2.71 2.15 -0.86"}, "cell 3": {"from_its_crystal_eV": -1.4, "charge_correction_in_that_eV": 0.35, "film's_bonds_changed": "none", "neighbours_Å": "O 1.98, O 1.98, O 2.08, O 2.34", "guest's_Bader_charge_e": 0.92, "cell's_moment_μB": 0, "atoms_within_3.6_Å_of_the_guest_xyz": "O 1.12 -0.64 1.50; O -1.13 -1.33 -0.93; O -1.65 1.02 -0.74; O 1.92 1.32 0.15; Si -2.22 -0.28 -1.61; Si 2.21 0.61 1.60; N 1.99 -0.96 -2.26; Si -0.54 -2.54 -1.87; Si -1.44 2.60 -1.19; Si 0.97 -2.07 2.33; C 0.35 2.77 -1.78; Si 2.11 2.32 -1.18; O 0.08 -3.06 1.37"}}}}, "doubts": ["Some of these results are doubtful; see the notes after them."], "notes_on_the_results": {"doubts": ["At charge 0 in cell 2, in r²SCAN, r²SCAN+rVV10, PBEsol and HSE06, an electron lies in the film, away from the guest.", "At charge 0 in cell 2, in DD-PBE0, much of the spin lies in the film, away from the guest."]}, "run_times": ["the guest's starting places, by geometry alone, 3 runs: 19 s each on 4 vCPUs (Intel Xeon).", "relaxations with a learned potential, and not DFT, 12 runs (123 atoms): 4 to 30 s each on one shared H100.", "relaxations at each charge, in r²SCAN at the searches' cutoff, in our DFT code, 3 runs (123 atoms): 504 to 812 s each on 8 vCPUs (AMD EPYC).", "single points in r²SCAN, then r²SCAN+rVV10, then PBEsol, with the search for lower states, in our DFT code, 9 runs (122 to 123 atoms): 45 to 392 s each on 8 vCPUs (AMD EPYC, Intel Xeon).", "single points in HSE06, then DD-PBE0, with the search for lower states, in our DFT code, 9 runs (122 to 123 atoms): 15 to 40 s each on one H200.", "relaxations of the film with the guest taken out, in r²SCAN at the searches' cutoff, in our DFT code, 3 runs (122 atoms): 139 to 210 s each on 4 vCPUs (AMD EPYC).", "the free atom in r²SCAN, in our DFT code (1 atoms): 29 s on 8 vCPUs (AMD EPYC).", "the free atom in r²SCAN+rVV10, in our DFT code (1 atoms): 35 s on 8 vCPUs (AMD EPYC).", "the free atom in PBEsol, in our DFT code (1 atoms): 17 s on 8 vCPUs (AMD EPYC).", "the free atom in HSE06, in our DFT code (1 atoms): 22 s on 8 vCPUs (AMD EPYC).", "the free atom in DD-PBE0, in our DFT code (1 atoms): 21 s on 8 vCPUs (AMD EPYC).", "the guest's own crystal, relaxed in r²SCAN, in our DFT code (1 atoms): 8 s on 8 vCPUs (AMD EPYC).", "the guest's own crystal, relaxed in r²SCAN+rVV10, in our DFT code (1 atoms): 10 s on 8 vCPUs (AMD EPYC).", "the guest's own crystal, relaxed in PBEsol, in our DFT code (1 atoms): 7 s on 8 vCPUs (AMD EPYC)."]}